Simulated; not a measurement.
{"formula": "KTl2F3", "space_group": "Immm", "property": "refractive index and optical absorption", "method": {"name": "r²SCAN by independent particles, moved to HSE06's gap, without excitons, local fields, phonons or spin–orbit coupling", "program": "dft", "known_error": "In our tests on 54 crystals with direct gaps over 1.2 eV, it missed the refractive index measured below the gap by 3% on average, while Abbe numbers were about a quarter too high, and absorption near the edge was often only half the measured."}, "notes": ["If p, d or f levels of Tl form a band edge, spin–orbit coupling mixes them, which can shrink the spread between polarisations.", "The onsets share the error of HSE06's gap. In our tests on ten halides of Tl or Pb, HSE06 without spin–orbit coupling missed the measured gap by 0.3 eV on average, either way.", "In our tests on five halides of Tl or Pb, HSE06's gap with the coupling was 0.4 to 1.0 eV narrower than the measured one.", "Coordinates of k are in the reciprocal axes of the conventional cell.", "The remaining notes are on the crystal's structure and ground state.", "Without spin–orbit coupling, the gap in r²SCAN of a halide of Tl or Pb is typically about 10% too narrow.", "With spin–orbit coupling a gap in r²SCAN is usually too narrow, so it needn't be nearer the real one than the gap without."], "caution": "Some of these results are doubtful; see the notes after them.", "values": {"refractive_index_at_long_wavelengths": 1.87, "electronic_permittivity": 3.51, "refractive_index_at_589_nm": 1.94, "refractive_index_at_589_nm_by_polarisation": {"along a": 1.96, "along b": 1.95, "along c": 1.91}, "birefringence_at_long_wavelengths": 0.037, "birefringence_at_589_nm": 0.053, "abbe_number": 18, "onset_of_direct_absorption_at_1_per_μm_eV": 3.83, "onset_above_band_gap_eV": 0.01, "onset_of_direct_absorption_at_10_per_μm_eV": 4.26, "direct_absorption_at_589_nm_per_μm": 0, "efficiency_of_an_ideal_solar_cell_0.5_μm_thick_by_direct_absorption_percent": 0.2}, "structure": {"cell": {"a": 3.854, "b": 5.455, "c": 11.765}, "sites": [["K", "2a", 0, 0, 0], ["Tl", "4i", 0, 0, 0.3324], ["F", "2d", 0.5, 0, 0.5], ["F", "4j", 0.5, 0, 0.1536]], "relaxed_in": "r²SCAN", "starting_structure": "a calculated one from the Alexandria database"}, "ground_state": {"method": "r²SCAN", "program": "dft", "energy_above_hull_meV_per_atom": 37, "magnetic_order": "none"}, "notes_on_the_results": {"notes": ["Every transition is moved up by 0.62 eV, which makes the least direct gap 3.83 eV, as in HSE06. That is also its band gap, to within 0.02 eV.", "The transition across r²SCAN's least direct gap, at the zone-boundary point k = (0.5, 0.5, 0), is allowed: its Kane energy 2|p|²/m is 2.89 eV, as a mean over polarisations (6.0 along a, 2.6 along b and 0.00 along c).", "Some polarisation reaches 1 per μm at 3.83 eV, and at 4.19 eV all of them do, a spread of 0.36 eV. By axis, it is first reached at 3.83 eV along a, 3.83 eV along b and 4.19 eV along c.", "Up to 11 eV, the mean ε₂, smoothed by 0.1 eV, has peaks of 4.1 at 5.1 eV, 3.4 at 7.1 eV and 3.2 at 9.0 eV.", "Spin–orbit coupling, which is left out, narrows the least direct gap by 0.21 eV, and may move the onsets by as much."]}, "run_times": {"this_property": ["HSE06 single point with band energies (6 atoms, 48 k-points, bands at 4 k-points): 4 s on 16 vCPUs (AMD EPYC).", "r²SCAN single point with independent-particle optics (6 atoms, 135 k-points, 53 bands, k·p interpolation between the k-points): 24 s on 4 vCPUs (Intel Xeon).", "r²SCAN single point with independent-particle optics (6 atoms, 135 k-points, 1 k-point for the optics, 12 empty bands): 8 s on 4 vCPUs (Intel Xeon).", "Together these used 3.2 vCPU-minutes."]}}